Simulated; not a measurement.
{"formula": "Ba3Pb2(BO3)3Br", "space_group": "C222_1", "property": "Pockels effect", "method": {"name": "r²SCAN perturbation theory for χ⁽²⁾, the Raman tensors, the Born charges and the vibrations at Γ, in a clamped cell at 0 K and at low optical frequency", "program": "The DFT code, with our own scripts for combining those by Veithen, Gonze and Ghosez's formula", "known_error": "In our tests on ten bulk crystals with gaps over 1.5 eV in r²SCAN, a main entry was typically 16% from the measured one and 0.6 to 1.3 times it, but three or four times off against films of AlN and GaN, and other entries were rougher."}, "notes": ["r is in Voigt's notation, with x, y and z along a, b and c. Symmetry gives the entries that aren't listed, and all change sign in the inverted crystal.", "Each largest value is over all polarisations of the light and directions of the field. The field's sense, which isn't given, is the one that makes r positive, and its parts' signs follow that.", "A field E changes the refractive index n by −n³rE/2.", "The values leave out spin–orbit coupling.", "The remaining notes are on the crystal's structure and ground state.", "The gap in r²SCAN is typically 20 to 30% too narrow, by our tests.", "With spin–orbit coupling a gap in r²SCAN is usually too narrow, so it needn't be nearer the real one than the gap without."], "values": {"largest_r_pm_per_V": 0.46, "largest_n3r_pm_per_V": 3.27, "largest_n3r_over_the_permittivity_along_the_field_pm_per_V": 0.27, "of_the_largest_r": {"light_polarised": "at θ = 45° from z and φ = 0° from x", "field": "along b", "electrons_part_pm_per_V": -0.35, "ions_part_pm_per_V": 0.81, "clamped_permittivity_along_the_field": 20.3, "vibrations_that_give_most": [{"frequency_cm-1": 42, "part_pm_per_V": 1.37, "kinetic_energy": "48% on Ba, 24% on Pb and 23% on Br"}, {"frequency_cm-1": 49, "part_pm_per_V": -0.81, "kinetic_energy": "35% on Br, 30% on Pb and 27% on Ba"}]}, "of_the_largest_n3r_over_the_permittivity": {"light_polarised": "at θ = 45° from z and φ = 90° from x", "field": "along a", "refractive_index": 1.921, "r_pm_per_V": 0.44, "electrons_part_pm_per_V": -0.35, "ions_part_pm_per_V": 0.79, "clamped_permittivity_along_the_field": 11.7, "vibrations_that_give_most": [{"frequency_cm-1": 185, "part_pm_per_V": 0.36, "kinetic_energy": "74% on O and 17% on Ba"}, {"frequency_cm-1": 173, "part_pm_per_V": 0.35, "kinetic_energy": "80% on O and 10% on B"}]}, "r_pm_per_V": {"r52": 0.46, "r41": 0.44, "r63": 0.02}, "electrons_parts_pm_per_V": {"r52": -0.35, "r41": -0.35, "r63": -0.35}, "ions_parts_pm_per_V": {"r52": 0.81, "r41": 0.79, "r63": 0.37}, "refractive_indices_for_light_polarised": {"along a": 1.915, "along b": 1.917, "along c": 1.925}}, "structure": {"cell": {"a": 10.576, "b": 14.161, "c": 8.139}, "sites": [["Ba", "4a", 0.2399, 0, 0], ["Ba", "4b", 0, 0.3481, 0.25], ["Ba", "4b", 0, 0.6485, 0.25], ["Pb", "8c", 0.1521, 0.1185, 0.4157], ["B", "4a", 0.619, 0, 0], ["B", "8c", 0.2121, 0.2179, 0.0422], ["O", "4a", 0.489, 0, 0], ["O", "8c", 0.139, 0.1622, 0.1439], ["O", "8c", 0.1636, 0.3033, 0.9892], ["O", "8c", 0.169, 0.3103, 0.4937], ["O", "8c", 0.1823, 0.4937, 0.8503], ["Br", "4b", 0, 0.9126, 0.25]], "relaxed_in": "r²SCAN", "starting_structure": "a calculated one from the Materials Project"}, "ground_state": {"method": "r²SCAN", "program": "dft", "energy_above_hull_meV_per_atom": 0, "magnetic_order": "none"}, "notes_on_the_results": {"notes": ["The electrons' response keeps r²SCAN's own gap, which is about 3.7 eV on its k-mesh, though a mesh can miss the band edges. The cell is clamped, as above its acoustic resonances, so the part that a piezoelectric strain adds is left out.", "An assumed error of 0.06 eV/Å² in the force constants could change the largest r by about 0.27 pm/V.", "The product n³r is largest for about the same light and field as r.", "An assumed error of 0.06 eV/Å² in the force constants could change the r in the largest n³r over the permittivity by about 0.07 pm/V."]}, "run_times": {"this_property": ["r²SCAN DFPT Raman tensors and χ⁽²⁾ with their ground state (36 atoms, 2×2×2 k-mesh, 3×3×3 k-mesh for the density and further k-points of its own for the field's response): 4.5 min on 16 vCPUs (Intel Xeon).", "r²SCAN DFPT Γ-point phonons, permittivity and Born charges with their ground state (36 atoms, 3×3×3 k-mesh, further k-points of its own for the field's response): 5.1 min on 16 vCPUs (Intel Xeon).", "Together these used 2.6 vCPU-hours."]}}